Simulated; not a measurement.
{"formula": "RaMn(CO3)F2", "space_group": "P6_3/m", "property": "relaxed structure and formation energy", "method": {"name": "r²SCAN+U (U = 1.7 eV on Mn)", "program": "dft", "known_error": "On oxides and halides with a U in our tests, it missed measured formation enthalpies by 0.03 eV per atom and volumes by 1% on average."}, "notes": ["DFT took every step of the relaxation. No distortion of lower symmetry was looked for, except any that an order of spins or orbitals brings, so the crystal may be unstable against one.", "The values with spin–orbit coupling rest on a further run, with no atom moved and the spins started along c. All the others leave it out.", "The hull is built from a list of measured and predicted phases of these elements, in the same method. Most of those were relaxed by a learned potential and then loosely by DFT, which in a few left the potential's cell as it was.", "The energies of the metals with a U, and of O₂, F₂ and Cl₂, each have a shift that is fitted to measured formation enthalpies.", "In our tests on fluorides of Cr and Co, the method favoured the metal's higher valence by about 0.2 eV per metal atom, which bears on the energy above the hull.", "Our list of phases has no other structure of this formula, so none was compared.", "Nearly all the compounds of Ra from which the hull is built are copies of like elements' compounds, so a missing competing phase is likelier than usual.", "Radium has no stable isotope, so this crystal is radioactive.", "Its gap is called direct or indirect in the zone of the magnetic cell, which is twice as large as the crystal's primitive cell and folds its bands.", "In our tests on oxides of divalent Mn or Ni, the gap in r²SCAN with a U was mostly too narrow, by up to 1.8 eV.", "r²SCAN+U can choose the wrong magnetic order, or give one to a crystal that really has none."], "structure": {"cell": {"a": 4.971, "c": 10.152}, "sites": [["Ra", "2b", 0, 0, 0], ["Mn", "2c", "1/3", "2/3", 0.25], ["C", "2d", "2/3", "1/3", 0.25], ["O", "6h", 0.378, 0.124, 0.25], ["F", "4f", "1/3", "2/3", 0.0474]], "relaxed_in": "r²SCAN+U (U = 1.7 eV on Mn)", "before_relaxation": {"source": "a guess, made by putting other elements into another crystal's structure, with its cell estimated from like compounds, by learned potentials and a fit to DFT's volumes", "space_group": "P6_3/m", "cell": {"a": 4.997, "c": 10.148}, "sites": [["Ra", "2b", 0, 0, 0], ["Mn", "2c", "1/3", "2/3", 0.25], ["C", "2d", "2/3", "1/3", 0.25], ["O", "6h", 0.3699, 0.1255, 0.25], ["F", "4f", "1/3", "2/3", 0.0433]]}}, "values": {"formation_energy_eV_per_atom": -2.706, "energy_above_hull_meV_per_atom": 0, "band_gap_eV": 4.47, "gap_is_direct": false, "least_direct_gap_eV": 4.53, "density_g_per_cm3": 5.79, "volume_Å3_per_atom": 13.58, "magnetic_order": "antiferromagnetic", "kind_of_order_is_decided_in_this_method": true, "net_moment_μB_per_formula_unit": 0.0, "formation_energy_with_spin_orbit_eV_per_atom": -2.704, "band_gap_with_spin_orbit_eV": 4.47, "dimensions_of_bonding": 3, "is_polar": false, "nearest_neighbours_Å": {"C–O": 1.28, "Mn–F": 2.06, "Ra–F": 2.91}, "neighbours": {"Ra": "6 F at 2.91 Å and 6 O at 3.03 Å [RaF₆O₆ icosahedron]", "Mn": "2 F at 2.06 Å and 3 O at 2.17 Å [MnF₂O₃ trigonal bipyramid; 3 more O at 2.82 Å]", "C": "3 O at 1.28 Å", "O": "1 C at 1.28 Å, 1 Mn at 2.17 Å (C–O–Mn 110°) and 2 Ra at 3.03 Å", "F": "1 Mn at 2.06 Å and 3 Ra at 2.91 Å"}, "shortest_distances_of_other_pairs_Å": {"Ra–Mn": 3.83}, "lowest_mixture_of_other_formulas": [{"formula": "MnCO3", "space_group": "R-3c", "share_of_atoms": 0.625, "formation_energy_eV_per_atom": -1.855, "structure_is_from": "the Materials Project"}, {"formula": "RaF2", "space_group": "Fm-3m", "share_of_atoms": 0.375, "formation_energy_eV_per_atom": -4.086}], "energy_above_that_mixture_meV_per_atom": -15}, "notes_on_the_results": {"notes": ["Through its 6 O and 6 F, Ra shares faces with 2 Ra, edges with 6 Ra and 6 Mn, and corners with 6 C. Through its 3 O and 2 F, Mn shares edges with 6 Ra, and corners with 3 C. Through its 3 O, C shares corners with 6 Ra and 3 Mn.", "The formation energy is relative to bcc Ra, Mn's fitted energy, graphite, O₂'s fitted energy and F₂'s fitted energy.", "The relaxed crystal is itself among the listed phases, one built by analogy with a form of BaMnCO₃F₂.", "Occupations of the d shells' natural orbitals, out of 1 for each spin, with U = 1.7 eV on Mn: Mn, majority 1.00 × 2, 0.99 × 3 and minority 0.09, 0.05 × 2, 0.03 × 2."]}, "run_times": {"relaxation_and_ground_state": ["r²SCAN+U single point, 6 runs (16 atoms, spin-polarised): from 29 s (75 k-points, light settings) to 65 s (144 k-points, light settings) on 4 vCPUs (Intel Xeon), summing to 4.4 min.", "r²SCAN+U single point, 6 runs (spin-polarised): from 18 s (32 atoms, 50 k-points, light settings) to 79 s (32 atoms, 128 k-points) on 16 vCPUs (Intel Xeon), summing to 3.8 min.", "r²SCAN+U relaxation (16 atoms, 75 k-points, spin-polarised, 8 steps): 88 s on 16 vCPUs (Intel Xeon).", "r²SCAN+U single point with band energies, 3 runs (32 atoms, spin-polarised): from 52 s (16 k-points, bands at 14 k-points) to 3.8 min (128 k-points, bands at 68 k-points) on 16 vCPUs (Intel Xeon), summing to 7.9 min.", "r²SCAN+U+SOC single point with band energies (32 atoms, 16 k-points, bands at 14 k-points): 13 min on 16 vCPUs (Intel Xeon).", "Together these used 7.3 vCPU-hours."]}}